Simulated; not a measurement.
{"series": "Sr on W's site in different crystals", "what_changes": "the host, in order of its band gap", "about": "These values are gathered from the members' own records, and the series may have further members that aren't given here. A pair of members is compared in the methods that have both. The methods disagree on it if two put it in opposite orders, each by more than any stated margin, and it's otherwise too close to tell if one is within that margin. Signs are counted likewise. A percentage is null where the mean size is within the margin. Agreement between methods doesn't show that they're right.", "quantities": [{"quantity": "the acceptor level, at which it turns negative, in eV above the valence-band top", "methods_and_checks": ["Each member is one guest atom in a supercell at one k-point, corrected for the cell's size, and usually by a larger cell in r²SCAN, which in narrow gaps has four. With VASP its structures were searched for in PBEsol and relaxed in r²SCAN, with rVV10 where that is named. The hybrids HSE06 and DD-RSH-CAM, in our DFT code, start mainly from those and from each other's, and r²SCAN's levels are set against HSE06's band edges, so the three aren't independent. Spin–orbit coupling is left out. Where an element has several sites, members may be on different ones. A value that isn't settled is left out, and the members' own records have further doubts. On 104 measured levels r²SCAN was 14% of the gap off on average, which passed our mark. It missed on 3d metals on a site and in Ge. On 105 measured levels HSE06 was 13% of the gap off on average, which passed our mark. It missed on 3d metals on a site, on interstitials and in Ge. On 98 measured levels DD-RSH-CAM was 16% of the gap off on average, which passed our mark. It missed on 3d metals on a site, on interstitials, in Ge, on single acceptors, on interstitial hydrogen and on 3d metals. The tests of the method as it's run here weren't blind: the calculation, and our rules for which values count, were refined after results on those cases had been seen, though nothing was fitted to them. In earlier blind tests against measurement, all three passed our mark on hydrogen and missed it on single donors, and r²SCAN passed it on 3d metals and missed it on single acceptors. A level in the gap is never negative, so the tally of signs says nothing here."], "members": [{"member": "WSe2 (P6_3/mmc)", "r²SCAN+rVV10": 0.28, "HSE06": 0.19, "DD-RSH-CAM": 0.22}, {"member": "WS2 (P6_3/mmc)", "note": "It isn't settled in HSE06.", "r²SCAN+rVV10": 0.13, "DD-RSH-CAM": 0.04}, {"member": "WO3 (P2_1/c)", "note": "It is (0/−2) in each method.", "r²SCAN": 1.58, "HSE06": 1.69, "DD-RSH-CAM": 2.3}], "agreement": {"margin": 0.05, "all methods": {"on_each_member's_sign": {"agree": 2, "disagree": 0, "too_close_to_tell": 1}, "on_each_pair's_order": {"agree": 2, "disagree": 0}}, "r²SCAN+rVV10 against DD-RSH-CAM": {"on_each_member's_sign": {"agree": 1, "disagree": 0, "too_close_to_tell": 1}, "on_each_pair's_order": {"agree": 1, "disagree": 0}, "mean_difference": 0.075, "mean_absolute_difference_as_percent_of_the_mean_size": 57.7, "mean_absolute_difference_in_changes_between_members_as_percent_of_their_mean_size": 16.7}, "HSE06 against DD-RSH-CAM": {"on_each_member's_sign": {"agree": 2, "disagree": 0}, "on_each_pair's_order": {"agree": 1, "disagree": 0}, "mean_difference": -0.32, "mean_absolute_difference_as_percent_of_the_mean_size": 25.4, "mean_absolute_difference_in_changes_between_members_as_percent_of_their_mean_size": 27.9}}}, {"quantity": "formation energy from the elements at 0 K, with the Fermi level in mid-gap, in eV", "methods_and_checks": ["The guest comes from its element at 0 K, and any atom that it replaces returns to its own, so no compound limits their chemical potentials. The Fermi level is in the middle of HSE06's gap, and each method has its own lowest charge there. The elements have r²SCAN's structures and magnetic orders in each method, but for weak moments and moves worth under 0.05 eV, and any change that r²SCAN found in a larger supercell is added in each. Unless it's noted otherwise, the r²SCAN and rev-vdW-DF2 values are VASP's, shifted by our DFT code's difference from it on single points in r²SCAN. The HSE06 value comes from the same code and supercells as its levels, with no dispersion forces. The rev-vdW-DF2 value comes from single points in VASP on r²SCAN's structures and spins, at each charge within 0.5 eV of the lowest in r²SCAN. HSE06's and rev-vdW-DF2's formation energies haven't been checked against measurements."], "members": [{"member": "WSe2 (P6_3/mmc)", "note": "HSE06's value rests on elemental W, and a hybrid is poorly suited to a metal with partly filled d bands.", "r²SCAN+rVV10": 2.22, "HSE06": 2.69, "rev-vdW-DF2": 2.21}, {"member": "WS2 (P6_3/mmc)", "note": "HSE06's value rests on elemental W, and a hybrid is poorly suited to a metal with partly filled d bands.", "r²SCAN+rVV10": 3.35, "HSE06": 3.68, "rev-vdW-DF2": 3.2}, {"member": "WO3 (P2_1/c)", "note": "HSE06's value rests on elemental W, and a hybrid is poorly suited to a metal with partly filled d bands. The shift of VASP's values is 0.40 eV upwards.", "r²SCAN": 6.32, "HSE06": 6.04, "rev-vdW-DF2": 5.97}], "agreement": {"margin": 0.1, "all methods": {"on_each_member's_sign": {"agree": 3, "disagree": 0}, "on_each_pair's_order": {"agree": 3, "disagree": 0}}, "rev-vdW-DF2 against HSE06": {"on_each_member's_sign": {"agree": 3, "disagree": 0}, "on_each_pair's_order": {"agree": 3, "disagree": 0}, "mean_difference": -0.343, "mean_absolute_difference_as_percent_of_the_mean_size": 8.3, "mean_absolute_difference_in_changes_between_members_as_percent_of_their_mean_size": 12.2}, "r²SCAN+rVV10 against HSE06": {"on_each_member's_sign": {"agree": 2, "disagree": 0}, "on_each_pair's_order": {"agree": 1, "disagree": 0}, "mean_difference": -0.4, "mean_absolute_difference_as_percent_of_the_mean_size": 12.6, "mean_absolute_difference_in_changes_between_members_as_percent_of_their_mean_size": 14.1}}}]}